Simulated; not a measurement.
{"formula": "AuAsF6", "space_group": "C2/c", "property": "Mössbauer parameters", "of": {"nucleus": "197Au"}, "method": {"name": "r²SCAN", "program": "dft", "known_error": "Those of linear gold(I) were 11 to 38% too small, and those of square-planar gold(III) up to 1.9 mm/s off, most of all where the measured one is near zero."}, "notes": ["Spin–orbit coupling is left out, which can move the gradients at and beside Au. In our tests it moved some heavy elements' by next to nothing, and Bi's in Bi₂Se₃ by over half.", "The line was fitted to shifts from −1.47 to +2.45 mm/s, so one outside that range may be further off.", "The remaining notes are on the crystal's structure and ground state.", "In our tests on compounds of Rh, Ir, Pd, Pt or Au with oxygen or a halogen, the gap in r²SCAN was typically 30 to 50% narrower than HSE06's, which may itself be too wide.", "With spin–orbit coupling a gap in r²SCAN is usually too narrow, so it needn't be nearer the real one than the gap without."], "caution": "The crystal's structure or ground state is in some doubt; see the notes after the results.", "values": {"sites": {"Au": {"isomer_shift_mm_per_s": null, "quadrupole_splitting_mm_per_s": -1.06, "Vzz_1e21_V_per_m2": -9.81, "asymmetry": 0.37, "Vzz_axis": "towards a neighbouring F"}}}, "structure": {"cell": {"a": 9.859, "b": 4.762, "c": 10.036, "beta": 84.1}, "sites": [["Au", "4e", 0, 0.0142, 0.25], ["As", "4c", 0.25, 0.25, 0], ["F", "8f", 0.1285, 0.4277, 0.9226], ["F", "8f", 0.2149, 0.4535, 0.141], ["F", "8f", 0.1227, 0.0015, 0.564]], "relaxed_in": "r²SCAN", "starting_structure": "a calculated one from the Alexandria database"}, "ground_state": {"method": "r²SCAN", "program": "dft", "energy_above_hull_meV_per_atom": 52, "magnetic_order": "none"}, "notes_on_the_results": {"notes": ["The parameters are for atoms at rest. Velocities are for the γ ray of 77.3 keV. The splitting has the sign of eQVzz, for the ground level's tabulated quadrupole moment Q of +547 mb (Stone, IAEA, INDC(NDS)-0833, 2021).", "At Au the isomer shift comes out as −6.58 mm/s.", "By Löwdin's projections in the DFT code, Au's d orbitals hold 9.76 electrons, and dxy + dx²−y² − (dxz + dyz)/2 − dz² is +0.23, with z along the axis of Vzz. These counts move charge from anions to cations, so they compare only between sites with like neighbours, and to about 0.03 electron. A positive imbalance makes Vzz more positive, but uneven p orbitals, which aren't counted, often outweigh it.", "The isomer shift is against a source in Pt, from the density at the nucleus by a straight line that is fitted to the measured shifts of 12 sites. It misses those by nearly a fifth of their range, so the shift isn't given as a value.", "The remaining notes are on the crystal's structure and ground state.", "The crystal's relaxation moved far from the starting structure."]}, "run_times": {"this_property": ["r²SCAN single point with electric field gradients (16 atoms, 180 k-points): 24 s on 4 vCPUs (Intel Xeon).", "r²SCAN single point (16 atoms, 180 k-points): 9 s on 16 vCPUs (AMD EPYC).", "Together these used 4.0 vCPU-minutes."]}}